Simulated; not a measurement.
{"series": "Crystals in P4/mbm with 2 In, 4 Pd and 4 X in the primitive cell: Hall coefficients", "what_changes": "the element X, and at times its site or the structure's type", "about": "These values are gathered from the members' own records, and the series may have further members that aren't given here. A pair of members is compared in the methods that have both. The methods disagree on it if two put it in opposite orders, each by more than any stated margin, and it's otherwise too close to tell if one is within that margin. Signs are counted likewise. A percentage is null where the mean size is within the margin. Agreement between methods doesn't show that they're right.", "quantities": [{"quantity": "the mean weak-field Hall coefficient at 295 K, for equal mean free paths, in 1e-10 m³/C", "methods_and_checks": ["Plane-wave PAW DFT, on perfect crystals at zero pressure, some of which may really be disordered, or stable only at another pressure or temperature. The main method is r²SCAN. Every method takes the main one's 0 K lattice. The transport is semiclassical, and the scattering isn't calculated: all states are assumed to have equal paths. The mean is a third of the Hall tensor's trace, and is negative for electrons. Our Hall coefficients missed their lab check, which was fixed beforehand for equal paths. In 15 nonmagnetic compounds at room temperature, two of them silicides and none an aluminide, the main method's differed from the measured ones by a median 59%, with one sign wrong, and 5 of 14 elements' signs were wrong too. For equal times the compounds' differed by 57%, with no sign wrong. With the phonons' own scattering they differed by 39%, with no sign wrong, in the 14 that gave a value. Most of the measurements are of films or were read off figures, and three doubtful ones were left out. Other studies of three of our worst misses, which we looked for only afterwards, differ from those used by up to tenfold and lie nearer to ours, so these figures may overstate our errors up to twofold."], "members": [{"member": "Y2Pd2In (P4/mbm)", "note": "In HSE06 the program warned of a possible lower state, with a gap or unpaired spins, though true metals can get that warning too. None was searched for. For a field along at least one axis, the Hall coefficient's sign depends on the scattering. In r²SCAN its bands' parts of the mean Hall coefficient for equal paths nearly cancel, so unequal scattering could change even its sign.", "r²SCAN": -0.563, "PBEsol": -0.246, "LAK": -1.22, "HSE06": -1.03, "r²SCAN with spin–orbit coupling": -0.894}, {"member": "La2Pd2In (P4/mbm)", "note": "In HSE06 the program warned of a possible lower state, with a gap or unpaired spins, though true metals can get that warning too. None was searched for. The mean Hall coefficient's sign depends on the scattering: r²SCAN's for equal paths is the opposite of that for equal times, and so may be wrong. In r²SCAN its bands' parts of the mean Hall coefficient for equal paths nearly cancel, so unequal scattering could change even its sign.", "r²SCAN": 1.57, "PBEsol": 1.47, "LAK": 1.14, "HSE06": 2.13, "r²SCAN with spin–orbit coupling": 1.67}, {"member": "Lu2Pd2In (P4/mbm)", "note": "In HSE06 the program warned of a possible lower state, with a gap or unpaired spins, though true metals can get that warning too. None was searched for. In r²SCAN its bands' parts of the mean Hall coefficient for equal paths nearly cancel, so unequal scattering could change even its sign.", "r²SCAN": -1.35, "PBEsol": -0.709, "LAK": -2.9, "HSE06": -4.68, "r²SCAN with spin–orbit coupling": -1.82}, {"member": "Hf2Pd2In (P4/mbm)", "note": "In HSE06 the program warned of a possible lower state, with a gap or unpaired spins, though true metals can get that warning too. None was searched for. In r²SCAN its ρλ differs 4-fold between directions, so a polycrystal's Hall coefficient can lie far from this mean.", "r²SCAN": 2.06, "PBEsol": 1.92, "LAK": 1.5, "HSE06": 2.89, "r²SCAN with spin–orbit coupling": 2.53}], "agreement": {"margin": 0.05, "all methods": {"on_each_member's_sign": {"agree": 4, "disagree": 0}, "on_each_pair's_order": {"agree": 6, "disagree": 0}}, "PBEsol against r²SCAN": {"on_each_member's_sign": {"agree": 4, "disagree": 0}, "on_each_pair's_order": {"agree": 6, "disagree": 0}, "mean_difference": 0.179, "mean_absolute_difference_as_percent_of_the_mean_size": 21.6, "mean_absolute_difference_in_changes_between_members_as_percent_of_their_mean_size": 22.3}, "LAK against r²SCAN": {"on_each_member's_sign": {"agree": 4, "disagree": 0}, "on_each_pair's_order": {"agree": 6, "disagree": 0}, "mean_difference": -0.799, "mean_absolute_difference_as_percent_of_the_mean_size": 57.7, "mean_absolute_difference_in_changes_between_members_as_percent_of_their_mean_size": 28.0}, "HSE06 against r²SCAN": {"on_each_member's_sign": {"agree": 4, "disagree": 0}, "on_each_pair's_order": {"agree": 6, "disagree": 0}, "mean_difference": -0.602, "mean_absolute_difference_as_percent_of_the_mean_size": 93.6, "mean_absolute_difference_in_changes_between_members_as_percent_of_their_mean_size": 109.3}, "r²SCAN with spin–orbit coupling against r²SCAN": {"on_each_member's_sign": {"agree": 4, "disagree": 0}, "on_each_pair's_order": {"agree": 6, "disagree": 0}, "mean_difference": -0.0578, "mean_absolute_difference_as_percent_of_the_mean_size": 24.7, "mean_absolute_difference_in_changes_between_members_as_percent_of_their_mean_size": 26.3}}}, {"quantity": "the mean weak-field Hall coefficient at 295 K, for equal relaxation times, in 1e-10 m³/C", "methods_and_checks": ["Plane-wave PAW DFT, on perfect crystals at zero pressure, some of which may really be disordered, or stable only at another pressure or temperature. The main method is r²SCAN. Every method takes the main one's 0 K lattice. The transport is semiclassical, and the scattering isn't calculated: all states are assumed to have equal times. The mean is a third of the Hall tensor's trace, and is negative for electrons. Our Hall coefficients missed their lab check, which was fixed beforehand for equal paths. In 15 nonmagnetic compounds at room temperature, two of them silicides and none an aluminide, the main method's differed from the measured ones by a median 59%, with one sign wrong, and 5 of 14 elements' signs were wrong too. For equal times the compounds' differed by 57%, with no sign wrong. With the phonons' own scattering they differed by 39%, with no sign wrong, in the 14 that gave a value. Most of the measurements are of films or were read off figures, and three doubtful ones were left out. Other studies of three of our worst misses, which we looked for only afterwards, differ from those used by up to tenfold and lie nearer to ours, so these figures may overstate our errors up to twofold."], "members": [{"member": "Y2Pd2In (P4/mbm)", "note": "In HSE06 the program warned of a possible lower state, with a gap or unpaired spins, though true metals can get that warning too. None was searched for. For a field along at least one axis, the Hall coefficient's sign depends on the scattering. In r²SCAN its bands' parts of the mean Hall coefficient for equal paths nearly cancel, so unequal scattering could change even its sign.", "r²SCAN": -1.91, "PBEsol": -1.2, "LAK": -2.84, "HSE06": -4.34, "r²SCAN with spin–orbit coupling": -1.94}, {"member": "La2Pd2In (P4/mbm)", "note": "In HSE06 the program warned of a possible lower state, with a gap or unpaired spins, though true metals can get that warning too. None was searched for. The mean Hall coefficient's sign depends on the scattering: r²SCAN's for equal paths is the opposite of that for equal times, and so may be wrong. In r²SCAN its bands' parts of the mean Hall coefficient for equal paths nearly cancel, so unequal scattering could change even its sign.", "r²SCAN": -1.3, "PBEsol": -1.19, "LAK": -0.965, "HSE06": 0.087, "r²SCAN with spin–orbit coupling": -1.29}, {"member": "Lu2Pd2In (P4/mbm)", "note": "In HSE06 the program warned of a possible lower state, with a gap or unpaired spins, though true metals can get that warning too. None was searched for. In r²SCAN its bands' parts of the mean Hall coefficient for equal paths nearly cancel, so unequal scattering could change even its sign.", "r²SCAN": -3.48, "PBEsol": -1.82, "LAK": -6.32, "HSE06": -8.91, "r²SCAN with spin–orbit coupling": -3.82}, {"member": "Hf2Pd2In (P4/mbm)", "note": "In HSE06 the program warned of a possible lower state, with a gap or unpaired spins, though true metals can get that warning too. None was searched for. In r²SCAN its ρλ differs 4-fold between directions, so a polycrystal's Hall coefficient can lie far from this mean.", "r²SCAN": 3.95, "PBEsol": 3.71, "LAK": 3.86, "HSE06": 4.67, "r²SCAN with spin–orbit coupling": 4.88}], "agreement": {"margin": 0.05, "all methods": {"on_each_member's_sign": {"agree": 3, "disagree": 1}, "on_each_pair's_order": {"agree": 5, "disagree": 0, "too_close_to_tell": 1}}, "PBEsol against r²SCAN": {"on_each_member's_sign": {"agree": 4, "disagree": 0}, "on_each_pair's_order": {"agree": 5, "disagree": 0, "too_close_to_tell": 1}, "mean_difference": 0.56, "mean_absolute_difference_as_percent_of_the_mean_size": 25.6, "mean_absolute_difference_in_changes_between_members_as_percent_of_their_mean_size": 27.5}, "LAK against r²SCAN": {"on_each_member's_sign": {"agree": 4, "disagree": 0}, "on_each_pair's_order": {"agree": 6, "disagree": 0}, "mean_difference": -0.881, "mean_absolute_difference_as_percent_of_the_mean_size": 39.4, "mean_absolute_difference_in_changes_between_members_as_percent_of_their_mean_size": 45.3}, "HSE06 against r²SCAN": {"on_each_member's_sign": {"agree": 3, "disagree": 1}, "on_each_pair's_order": {"agree": 6, "disagree": 0}, "mean_difference": -1.44, "mean_absolute_difference_as_percent_of_the_mean_size": 93.7, "mean_absolute_difference_in_changes_between_members_as_percent_of_their_mean_size": 103.1}, "r²SCAN with spin–orbit coupling against r²SCAN": {"on_each_member's_sign": {"agree": 4, "disagree": 0}, "on_each_pair's_order": {"agree": 6, "disagree": 0}, "mean_difference": 0.142, "mean_absolute_difference_as_percent_of_the_mean_size": 12.3, "mean_absolute_difference_in_changes_between_members_as_percent_of_their_mean_size": 16.8}}}, {"quantity": "the transverse magnetoresistance at 295 K, in 10 T and for a path of 10 nm, in %", "methods_and_checks": ["Plane-wave PAW DFT, on perfect crystals at zero pressure, some of which may really be disordered, or stable only at another pressure or temperature. The main method is r²SCAN. Every method takes the main one's 0 K lattice. The transport is semiclassical, and the scattering isn't calculated: all states are assumed to have equal paths. It's a mean over three axes at right angles, and has no lab check."], "members": [{"member": "Y2Pd2In (P4/mbm)", "note": "In HSE06 the program warned of a possible lower state, with a gap or unpaired spins, though true metals can get that warning too. None was searched for.", "r²SCAN": 3.7, "PBEsol": 3.5, "LAK": 3.8, "HSE06": 4.0, "r²SCAN with spin–orbit coupling": 4.4}, {"member": "La2Pd2In (P4/mbm)", "note": "In HSE06 the program warned of a possible lower state, with a gap or unpaired spins, though true metals can get that warning too. None was searched for.", "r²SCAN": 3.8, "PBEsol": 3.9, "LAK": 3.9, "HSE06": 4.1, "r²SCAN with spin–orbit coupling": 4.1}, {"member": "Lu2Pd2In (P4/mbm)", "note": "In HSE06 the program warned of a possible lower state, with a gap or unpaired spins, though true metals can get that warning too. None was searched for.", "r²SCAN": 3.7, "PBEsol": 3.6, "LAK": 3.4, "HSE06": 3.3, "r²SCAN with spin–orbit coupling": 4.4}, {"member": "Hf2Pd2In (P4/mbm)", "note": "In HSE06 the program warned of a possible lower state, with a gap or unpaired spins, though true metals can get that warning too. None was searched for.", "r²SCAN": 1.6, "PBEsol": 1.5, "LAK": 1.7, "HSE06": 1.6, "r²SCAN with spin–orbit coupling": 2.1}], "agreement": {"margin": 0.01, "all methods": {"on_each_member's_sign": {"agree": 4, "disagree": 0}, "on_each_pair's_order": {"agree": 3, "disagree": 3}}, "PBEsol against r²SCAN": {"on_each_member's_sign": {"agree": 4, "disagree": 0}, "on_each_pair's_order": {"agree": 5, "disagree": 0, "too_close_to_tell": 1}, "mean_difference": -0.075, "mean_absolute_difference_as_percent_of_the_mean_size": 3.9, "mean_absolute_difference_in_changes_between_members_as_percent_of_their_mean_size": 13.6}, "LAK against r²SCAN": {"on_each_member's_sign": {"agree": 4, "disagree": 0}, "on_each_pair's_order": {"agree": 5, "disagree": 0, "too_close_to_tell": 1}, "mean_difference": 0.0, "mean_absolute_difference_as_percent_of_the_mean_size": 4.7, "mean_absolute_difference_in_changes_between_members_as_percent_of_their_mean_size": 18.2}, "HSE06 against r²SCAN": {"on_each_member's_sign": {"agree": 4, "disagree": 0}, "on_each_pair's_order": {"agree": 5, "disagree": 0, "too_close_to_tell": 1}, "mean_difference": 0.05, "mean_absolute_difference_as_percent_of_the_mean_size": 7.8, "mean_absolute_difference_in_changes_between_members_as_percent_of_their_mean_size": 36.4}, "r²SCAN with spin–orbit coupling against r²SCAN": {"on_each_member's_sign": {"agree": 4, "disagree": 0}, "on_each_pair's_order": {"agree": 3, "disagree": 2, "too_close_to_tell": 1}, "mean_difference": 0.55, "mean_absolute_difference_as_percent_of_the_mean_size": 17.2, "mean_absolute_difference_in_changes_between_members_as_percent_of_their_mean_size": 21.2}}}]}